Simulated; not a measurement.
{"formula": "CsNO2", "space_group": "P3_121", "property": "point defect", "of": {"defect": "K on Cs's site"}, "method": {"name": "r²SCAN supercell at one k-point, searched from several starting structures in PBEsol, relaxed in VASP, given its energies by single points in our DFT code, corrected for its size, and set against HSE06's band edges", "program": "VASP 6.6.1 for the supercells' structures, with our DFT code for their energies, our DFT code for the band edges and the permittivity, and pydefect 0.10.1 for the correction", "known_error": "This sort of defect wasn't checked systematically, but donors' levels deeper than 0.1 eV were 0.4 eV from measured ones on average, and anion vacancies' 0.6 eV, and localised holes were up to 0.8 eV too deep; formation energies were 0.5 eV off for Schottky and Frenkel pairs, nearly all in halides, and a like calculation of neutral oxygen vacancies was 0.8 eV off. All those tests but the oxygen vacancies' had VASP's energies for the supercells, and not our DFT code's. The cells weren't relaxed again in our DFT code, which would usually change the energies only slightly. A capture's relaxation and emission peak are more sensitive to that."}, "notes": ["Charges from +2 to −2 were calculated, in a supercell of 48 atoms whose images lie 9.9 Å apart. There, at one mean-value k-point, away from Γ, VASP relaxed 16 defect structures with PBEsol, and then, with r²SCAN, the best at each charge that the defect held. A relaxation stops, often at its first step in the second functional, once it is predicted to gain under 4 meV more in the first or 8 meV in the second, and that gain is counted. One that runs out of steps may have up to 50 meV left. The size correction (after Kumagai and Oba) uses a static permittivity of 6.1 to 6.8 by axis.", "An electron that might trap itself beside it wasn't sought. Only the nearest neighbours are listed, so longer bonds may be left out. HSE06 often makes so wide a gap too narrow, by a few tenths of an eV or, in the widest, by over 2 eV, so levels may lie further from one edge or both than is given, and one just inside the true gap may be missed. The edges' error also passes into the formation energies of charged states, and of those with a shallow or localised carrier.", "The remaining notes are on the crystal's structure and ground state.", "The gap in r²SCAN is typically 20 to 30% too narrow, by our tests."], "caution": "Some of these results are doubtful; see the notes after them.", "structure": {"cell": {"a": 5.934, "c": 7.889}, "sites": [["Cs", "3a", 0.303, 0, "1/3"], ["N", "3b", 0.3166, 0, "5/6"], ["O", "6c", 0.1087, 0.4847, 0.0524]], "relaxed_in": "r²SCAN", "starting_structure": "a calculated one from the Materials Project"}, "values": {"host_band_gap_eV": 4.29, "stable_charges": [1, 0], "transition_levels": [{"charges": "+1/0", "above_valence_band_eV": 1.51, "below_conduction_band_eV": 2.78, "kind": "hole localised at the defect"}], "formation_energy_with_fermi_level_at_valence_band_top_eV": {"+1": -1.13, "0": 0.38}, "formation_energy_with_fermi_level_in_mid_gap_eV": 0.38, "growth_for_these_energies": {"chemical_potentials_from_elements_at_0_K_eV": {"K": -1.17, "Cs": -1.02}, "in_equilibrium_with": ["solid CsNO₃", "solid Cs₃NO₄ from the Materials Project", "solid K₃NO₄ from the Materials Project"]}, "unpaired_electrons": {"+1": 1, "0": 0}, "capture_of_a_carrier": {"charge_before": 1, "captures": "electron", "zero_phonon_line_eV": 2.78, "relaxation_energy_eV": 1.55, "mean_phonon_energy_meV": 117, "huang_rhys_factor": null, "classical_barrier_to_nonradiative_capture_eV": 0.24, "emission_peak_if_radiative_eV": 1.23, "emission_width_at_300_K_eV": 1.02}}, "ground_state": {"method": "r²SCAN", "program": "our DFT code", "energy_above_hull_meV_per_atom": 0, "magnetic_order": "none"}, "notes_on_the_results": {"notes": ["Aligned by the mean electrostatic potential, HSE06's valence-band top lies 0.87 eV below r²SCAN's, and its conduction-band bottom 0.64 eV above r²SCAN's, whose gap is 2.79 eV with the supercell's settings. Unless it is said below, a deep level stays put while those edges move, so its depth changes by that edge's shift.", "The formation energies and levels are from single points in our DFT code with r²SCAN, at the same k-point, on the structures that VASP relaxed: the perfect cell's and the defect's at charges of +2 and 0, and also as the trapped hole distorts it. The elements' energies are our DFT code's too, as the chemical potentials are. The structures, the spins, the orbitals that decide which states count and the relaxation that follows a capture are VASP's. So are r²SCAN's own gap and band edges above, and the energy by which the perfect crystal traps a carrier, which therefore compares only roughly with the energies here.", "At the level (+1/0) the hole is localised on and around one N (one with 2 O neighbours). Its energy is taken from the orbital that it empties, in the distorted cell with that orbital filled, since r²SCAN would spread it out, and moves with the valence-band top from r²SCAN to HSE06.", "At a charge of 0, it has 8 O at 2.83 to 3.51 Å and 4 N at 3.58 to 3.76 Å, where Cs had 8 O at 3.09 to 3.47 Å and 4 N at 3.45 to 3.76 Å. At a charge of +1 the defect has the localised hole. 34% of its orbital is on one N, with 62% in all on two O nearby. The N's 2 bonds to O, of 1.27 Å, shorten by 0.06 Å. The angle between those two bonds opens from 115° to 130°. Farther out, two O at 4.14 to 4.30 Å move most, by 0.31 to 0.40 Å.", "By these energies the crystal can't form from N₂ and O₂ at 1000 K and 1 bar (−1.03 eV for N and −1.10 eV for O), so the growth that needs the least of those gases is taken, whether or not it is the best.", "At a charge of +1 the defect can capture an electron from the conduction-band bottom, which frees 2.78 eV. The atoms then move, by 7.3 amu^½ Å in mass-weighted distance, and give 1.55 eV to phonons, so the emission peaks at 1.23 eV. Of that relaxation, 0.41 eV is the correction for the cell's size, mostly for the ions' polarisation beyond it. The motion and its forces are only those within the cell. By the forces that set off that motion, the phonons' mean energy is 117 meV, and so the Huang–Rhys factor is 13. That makes the band 1.01 eV wide at half its height in the cold, and 1.02 eV at 300 K. The two states' parabolas cross 0.24 eV up, which is the classical barrier to capture without light. Any error in HSE06's gap passes into these energies. Stiff modes rule the phonons' mean energy, and far softer ones the atoms' motion, so that Huang–Rhys factor can't be trusted. The electron is taken from its band's edge, though by this method it first traps itself in this crystal, by 1.29 eV, which would lower the zero-phonon line by as much. In our tests in GaN, this method's emission peaks were 0.15 to 0.9 eV too low.", "By this method a hole also traps itself in the perfect crystal, by 1.28 eV, so no more than the rest of its depth binds it to the defect.", "With the Fermi level less than 1.13 eV above the valence-band top its energy is below zero, so it would form until it had pushed the Fermi level back."]}, "run_times": {"this_property": ["Our DFT code, r²SCAN single point (12 atoms, 36 k-points): 9 s on 4 vCPUs (Intel Xeon).", "Our DFT code, HSE06 single point with band energies (12 atoms, 36 k-points, bands at 3 k-points): 27 s on 16 vCPUs (AMD EPYC).", "Our DFT code, r²SCAN single point with band energies (12 atoms, 100 k-points, bands at 4 k-points): 20 s on 4 vCPUs (Intel Xeon).", "Our DFT code, r²SCAN DFPT Γ-point phonons, permittivity and Born charges with their ground state (12 atoms, 100 k-points, further k-points of its own for the field's response): 17 s on 16 vCPUs (AMD EPYC).", "pydefect, finite-size charge corrections, 21 runs: 2 to 3 s each on 4 vCPUs, summing to 50 s.", "Our DFT code, r²SCAN single point, 4 runs (48 atoms, 1 k-point): from 23 s to 32 s on 4 vCPUs (Intel Xeon), summing to 1.8 min.", "Our DFT code, r²SCAN single point with band energies (12 atoms, 100 k-points, bands at 14 k-points): 23 s on 4 vCPUs (Intel Xeon).", "Its runs, timed or not, include those on the perfect crystal, and any on an element, but not those behind its hull of competing phases."]}}